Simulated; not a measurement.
{"formula": "ZrRuRhIn", "space_group": "F-43m", "property": "Bader charges", "method": {"name": "r²SCAN, with Bader's analysis of the density", "program": "our DFT code", "known_error": "In our tests on over 100 crystals, our DFT code's and VASP's mean charges of an element differed by 0.01 e in the median, and by about 0.3 e at most, in perchlorates, where our DFT code's match a calculation with all the electrons."}, "notes": ["A Bader charge is not an oxidation state: in a salt it's usually smaller, and in an alloy it also counts how the atoms share the space.", "Our own script averages the atoms' charges, and gives any maximum of the density on a bond between two like atoms of a non-metal or metalloid to those atoms.", "Electrons between the atoms, as in an electride, count as an atom's unless the density has a maximum there."], "structure": {"cell": {"a": 6.449}, "sites": [["Zr", "4a", 0, 0, 0], ["Ru", "4c", 0.25, 0.25, 0.25], ["Rh", "4d", 0.75, 0.75, 0.75], ["In", "4b", 0.5, 0.5, 0.5]], "relaxed_in": "r²SCAN", "starting_structure": "a calculated one from the Alexandria database"}, "values": {"mean_charges_e": {"Zr": 1.66, "Ru": -0.98, "Rh": -1.07, "In": 0.38}, "mean_basin_volumes_Å3": {"Zr": 12.7, "Ru": 19.4, "Rh": 19.2, "In": 15.8}}, "ground_state": {"method": "r²SCAN", "program": "our DFT code", "energy_above_hull_meV_per_atom": 0, "magnetic_order": "none"}, "run_times": {"this_property": ["Our DFT code, r²SCAN single point with Bader charges (4 atoms, 15×15×15 k-mesh): 13 s on 4 vCPUs (AMD EPYC)."]}}